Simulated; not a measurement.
{"material": "amorphous SiO₂/largely crystalline HfO₂ with an oxide layer of 75% Sn and 25% Ce", "family": "dipole layers between amorphous silica and largely crystalline hafnia", "design": {"dopant": "Sn", "codopant": "Ce", "share": 25}, "added_cations_1e14_per_cm2": {"Ce": 1.81, "Sn": 5.44}, "method": "Learned potentials made this structure. NEP89 quenched the two films, and PET-MAD relaxed them, and then, with every mass set to 25 u, melted the middle of the stack at 5000 K, held it at 3200 K for 4.5 ps, cooled it to 1400 K in 9 ps and then to 100 K, and relaxed it. r²SCAN at 500 eV (PAW, Γ point, dipole correction) then relaxed it for up to 12 steps, towards 0.12 eV/Å. Atoms tagged 0 stayed where the potentials put them, and those tagged 2 moved as one body. The undoped stacks' and crystalline oxides' values were calculated beforehand in the DFT code, with the same PAW files. A threshold shift is the vacuum step of a blank, which is the same stack with a layer of HfO₂, less this stack's.", "check_against_measurements": "This method missed its check: for six elements, differences between mean shifts were 0.32 V off, where 0.25 was allowed and predicting no change gives 0.44. That supports a large change's direction, and not its size. The other quantities are unchecked. No measured shift was compared for Ce. No measured shift was compared for Sn.", "limits": "There is no silicon channel, gate metal or fixed charge, and the layer was put at the interface by hand. The potentials have no explicit long-range electrostatics. PET-MAD's energies favour large dipoles more than r²SCAN's do, so it probably exaggerates differences between layers. The slab's free faces can set its gap. The melt's height is fixed by an assumed volume for each oxide, which the added thickness mostly repeats.", "note": "This is one small glass. Its step scatters from glass to glass by 0.6 to 1.2 V, depending on the layer, so only the mean of many is a prediction. A state's shares are as the DFT code divides it among the atoms, and another division would give other shares.", "zero_of_the_shifts": "The blank only adds HfO₂ to HfO₂, which should shift nothing, yet its vacuum step lies 0.26 ± 0.05 V from that of the stack with no layer, for an unknown cause. So the zero of these shifts is unsure by about that much, and those from the blank were mostly more negative than the measured ones. This layer's mean shift is negative from the blank and positive from the stack with no layer, so the calculation doesn't show which way it moves a threshold.", "threshold_shift_of_all_cells_V": {"mean": -0.17, "standard_error": 0.061, "cells": 120, "mean_from_the_stack_with_no_layer": 0.108}, "r2SCAN": {"vacuum_step_hafnia_less_silica_eV": -1.67, "slab_gap_eV": 1.525, "highest_filled_state_shares": {"O": 0.95, "Si": 0.0, "Hf": 0.03, "Sn": 0.01, "Ce": 0.0}, "lowest_empty_state_shares": {"O": 0.03, "Si": 0.0, "Hf": 0.0, "Sn": 0.0, "Ce": 0.97}, "threshold_shift_V": 0.062, "largest_force_left_eV_per_angstrom": 0.112, "dopants": {"Ce": {"effective_coordination_number": 4.76, "oxygen_bond_angstrom": 2.209, "share_of_its_oxygens_on_Si": 0.2, "share_of_its_oxygens_on_Hf": 0.5}, "Sn": {"effective_coordination_number": 4.92, "oxygen_bond_angstrom": 2.022, "share_of_its_oxygens_on_Si": 0.33, "share_of_its_oxygens_on_Hf": 0.46}}, "Si_O_Si_bridges": 43, "oxygens_on_one_Si": 10, "O_O_bonds": 0}, "structure_from_the_learned_potentials": {"cell_angstrom": [10.5, 10.5, 29.0], "elements": "O O O Si O Si O Si O O O Si Si O Si O Si O O Si O O O Si Si O O O Si Si O Si O Si O Si O Si O Si O O Si O Si O O O O Si O O O O O O O O O O Si O Si O Si O O O O O Si O Hf Hf O Hf O O O O O O Hf O Hf Hf O Hf O Hf O O O O O Hf Hf Hf O O Hf O Hf O O O O Hf Hf O O O Hf O O O Hf O O Hf O O O Hf O O O O O O Hf O Hf O O O Hf O O Hf O O Hf O O Sn O Sn O O O O O O Ce O O Sn O Sn O O O Sn O Ce Sn O", "tags": "111010011010001111101001000000111001010101100100101101010011110010001110222112122122121111221112111212121121212122121122212221212111212212121221111111111111111111111111", "positions_angstrom": [[2.751, 5.931, 9.839], [4.56, 0.245, 9.641], [6.159, 8.161, 10.053], [3.048, 6.274, 8.296], [4.221, 7.41, 11.648], [3.704, 4.766, 5.83], [3.866, 1.414, 7.341], [4.435, 0.388, 11.255], [0.549, 10.119, 12.339], [5.513, 8.206, 5.216], [7.758, 6.053, 11.65], [8.765, 9.824, 6.148], [5.03, 0.634, 8.158], [2.208, 0.648, 5.392], [1.78, 9.693, 11.352], [5.605, 9.925, 11.885], [5.644, 7.122, 8.893], [9.864, 7.909, 12.188], [8.344, 1.729, 9.673], [8.962, 6.721, 6.34], [0.7, 5.518, 14.469], [8.94, 5.704, 7.619], [10.147, 10.12, 5.304], [2.736, 6.809, 11.215], [7.987, 1.631, 8.135], [7.657, 6.452, 5.369], [0.04, 3.918, 8.776], [5.44, 9.821, 7.266], [5.764, 9.775, 5.659], [8.961, 4.293, 8.416], [1.009, 5.514, 18.222], [5.619, 8.298, 11.613], [0.903, 1.649, 8.37], [3.611, 1.467, 5.74], [2.461, 5.691, 5.227], [7.369, 6.482, 13.195], [8.666, 0.412, 7.338], [9.391, 1.057, 10.677], [1.766, 6.825, 7.474], [0.774, 0.091, 8.783], [6.324, 6.992, 7.413], [8.127, 4.4, 9.754], [5.657, 4.112, 13.137], [6.371, 1.542, 8.208], [6.106, 6.777, 5.808], [8.549, 0.974, 12.042], [8.414, 3.063, 7.486], [5.112, 5.533, 5.404], [1.912, 10.338, 9.88], [1.471, 6.856, 5.865], [5.869, 5.686, 9.684], [9.942, 10.3, 9.724], [4.819, 0.511, 5.064], [1.871, 5.817, 12.161], [8.879, 8.308, 6.744], [6.377, 3.885, 11.677], [3.632, 4.993, 7.451], [3.628, 3.132, 5.418], [1.801, 8.112, 11.074], [0.139, 2.092, 10.826], [10.11, 9.108, 13.256], [6.551, 7.859, 12.872], [1.202, 9.896, 5.81], [1.726, 8.403, 5.331], [6.987, 5.006, 10.676], [1.096, 9.805, 7.415], [4.09, 7.516, 8.494], [7.354, 10.024, 5.332], [5.884, 2.849, 14.169], [2.315, 3.239, 10.091], [0.873, 2.782, 9.54], [10.402, 6.494, 5.598], [4.178, 9.324, 23.502], [9.435, 9.319, 23.514], [5.325, 0.571, 23.936], [4.924, 9.405, 19.668], [3.928, 3.924, 19.751], [0.398, 2.319, 22.118], [6.265, 2.329, 18.394], [5.65, 5.823, 22.117], [5.321, 4.074, 23.932], [3.987, 7.606, 19.964], [4.174, 5.82, 23.502], [8.181, 2.319, 21.931], [7.436, 0.51, 18.099], [1.516, 0.571, 22.4], [9.157, 4.057, 20.117], [2.31, 7.443, 18.564], [6.449, 7.663, 20.254], [10.35, 5.708, 19.914], [0.401, 9.32, 22.119], [8.176, 5.822, 21.931], [3.226, 9.245, 18.28], [1.24, 4.06, 20.291], [8.924, 5.686, 18.248], [1.511, 7.57, 22.396], [7.601, 4.106, 18.559], [5.109, 2.287, 20.049], [9.258, 7.46, 20.035], [2.885, 0.576, 23.875], [2.026, 0.342, 18.535], [0.078, 7.565, 23.93], [4.968, 5.864, 19.839], [5.32, 7.571, 23.933], [1.229, 7.595, 16.798], [6.272, 0.525, 20.297], [8.139, 0.571, 23.893], [7.783, 7.434, 18.624], [4.175, 2.32, 23.504], [6.396, 4.063, 20.316], [2.924, 5.817, 21.913], [9.898, 4.243, 12.446], [1.512, 4.069, 22.397], [2.93, 9.332, 21.914], [0.526, 3.65, 16.069], [5.656, 9.324, 22.123], [10.258, 2.412, 19.917], [6.365, 5.874, 18.437], [2.881, 4.072, 23.87], [9.433, 2.316, 23.514], [0.396, 5.818, 22.114], [1.284, 7.318, 20.269], [8.135, 7.571, 23.888], [6.766, 4.071, 22.413], [0.078, 4.068, 23.932], [3.145, 10.229, 11.999], [2.928, 2.318, 21.913], [1.884, 2.509, 13.37], [2.882, 7.573, 23.865], [9.021, 0.834, 19.863], [9.809, 9.505, 20.144], [4.108, 4.462, 12.869], [9.43, 5.817, 23.513], [1.186, 0.431, 16.581], [8.135, 4.07, 23.887], [8.185, 9.328, 21.932], [2.545, 4.046, 18.31], [0.082, 0.568, 23.934], [8.315, 9.344, 18.823], [6.77, 0.572, 22.417], [0.554, 9.343, 18.55], [5.655, 2.321, 22.124], [6.765, 7.572, 22.414], [1.043, 0.556, 20.327], [6.017, 9.526, 18.069], [10.472, 9.211, 16.5], [7.153, 4.084, 16.602], [5.667, 2.864, 16.261], [9.481, 2.07, 14.664], [8.714, 9.688, 13.874], [0.382, 8.656, 14.601], [1.192, 2.319, 18.367], [6.646, 1.096, 16.117], [8.715, 6.444, 14.081], [10.179, 6.052, 16.266], [9.056, 0.215, 16.712], [9.012, 2.568, 18.063], [2.973, 3.203, 11.924], [3.533, 5.863, 18.239], [10.238, 1.905, 16.603], [4.477, 1.918, 11.698], [3.811, 0.868, 19.456], [3.824, 3.195, 16.962], [10.398, 6.121, 12.706], [8.969, 7.811, 16.816], [7.66, 0.939, 13.95], [0.333, 3.469, 14.011], [6.315, 5.425, 13.823]]}, "structure_after_r2SCAN": {"cell_angstrom": [10.5, 10.5, 29.0], "elements": "O O O Si O Si O Si O O O Si Si O Si O Si O O Si O O O Si Si O O O Si Si O Si O Si O Si O Si O Si O O Si O Si O O O O Si O O O O O O O O O O Si O Si O Si O O O O O Si O Hf Hf O Hf O O O O O O Hf O Hf Hf O Hf O Hf O O O O O Hf Hf Hf O O Hf O Hf O O O O Hf Hf O O O Hf O O O Hf O O Hf O O O Hf O O O O O O Hf O Hf O O O Hf O O Hf O O Hf O O Sn O Sn O O O O O O Ce O O Sn O Sn O O O Sn O Ce Sn O", "tags": "111010011010001111101001000000111001010101100100101101010011110010001110222112122122121111221112111212121121212122121122212221212111212212121221111111111111111111111111", "positions_angstrom": [[2.782, 5.881, 9.829], [4.588, 0.192, 9.638], [6.182, 8.102, 10.067], [3.048, 6.274, 8.296], [4.275, 7.291, 11.67], [3.704, 4.766, 5.83], [3.866, 1.414, 7.341], [4.473, 0.31, 11.25], [0.571, 9.981, 12.291], [5.513, 8.206, 5.216], [7.718, 5.977, 11.62], [8.765, 9.824, 6.148], [5.03, 0.634, 8.158], [2.208, 0.648, 5.392], [1.836, 9.609, 11.333], [5.638, 9.838, 11.903], [5.641, 7.095, 8.888], [9.933, 7.703, 12.052], [8.356, 1.71, 9.672], [8.962, 6.721, 6.34], [0.744, 5.186, 14.385], [8.94, 5.704, 7.619], [10.147, 10.12, 5.304], [2.785, 6.717, 11.225], [7.987, 1.631, 8.135], [7.657, 6.452, 5.369], [0.04, 3.918, 8.776], [5.44, 9.821, 7.266], [5.764, 9.775, 5.659], [8.961, 4.293, 8.416], [1.148, 5.106, 18.097], [5.655, 8.2, 11.631], [0.941, 1.634, 8.384], [3.611, 1.467, 5.74], [2.461, 5.691, 5.227], [7.398, 6.357, 13.181], [8.666, 0.412, 7.338], [9.409, 0.988, 10.627], [1.766, 6.825, 7.474], [0.81, 0.074, 8.782], [6.324, 6.992, 7.413], [8.117, 4.364, 9.742], [5.711, 3.964, 13.12], [6.371, 1.542, 8.208], [6.106, 6.777, 5.808], [8.573, 0.782, 11.978], [8.414, 3.063, 7.486], [5.112, 5.533, 5.404], [1.94, 10.263, 9.87], [1.471, 6.856, 5.865], [5.843, 5.639, 9.652], [9.962, 10.259, 9.675], [4.819, 0.511, 5.064], [1.926, 5.701, 12.152], [8.879, 8.308, 6.744], [6.346, 3.808, 11.619], [3.632, 4.993, 7.451], [3.628, 3.132, 5.418], [1.881, 8.032, 11.086], [0.146, 2.034, 10.813], [10.166, 8.893, 13.132], [6.567, 7.749, 12.91], [1.202, 9.896, 5.81], [1.726, 8.403, 5.331], [6.951, 4.945, 10.637], [1.096, 9.805, 7.415], [4.09, 7.516, 8.494], [7.354, 10.024, 5.332], [5.986, 2.65, 14.084], [2.318, 3.225, 10.093], [0.873, 2.774, 9.54], [10.402, 6.494, 5.598], [4.363, 8.88, 23.351], [9.62, 8.875, 23.363], [5.51, 0.126, 23.785], [5.066, 8.978, 19.503], [4.094, 3.489, 19.619], [0.584, 1.874, 21.967], [6.409, 1.898, 18.256], [5.836, 5.378, 21.966], [5.506, 3.629, 23.78], [4.133, 7.178, 19.799], [4.359, 5.376, 23.35], [8.366, 1.875, 21.78], [7.594, 0.075, 17.999], [1.701, 0.126, 22.249], [9.332, 3.62, 19.991], [2.463, 7.018, 18.402], [6.594, 7.237, 20.116], [10.496, 5.291, 19.799], [0.587, 8.876, 21.968], [8.361, 5.378, 21.78], [3.373, 8.818, 18.127], [1.418, 3.627, 20.138], [9.063, 5.265, 18.144], [1.696, 7.125, 22.245], [7.757, 3.676, 18.446], [5.254, 1.847, 19.919], [9.407, 7.032, 19.904], [3.07, 0.131, 23.724], [2.18, -0.079, 18.364], [0.263, 7.121, 23.778], [5.112, 5.436, 19.706], [5.506, 7.127, 23.782], [1.353, 7.178, 16.635], [6.43, 0.088, 20.141], [8.324, 0.127, 23.742], [7.916, 7.022, 18.495], [4.361, 1.876, 23.353], [6.56, 3.611, 20.179], [3.109, 5.373, 21.762], [9.874, 4.09, 12.387], [1.697, 3.624, 22.246], [3.115, 8.887, 21.763], [0.607, 3.261, 15.928], [5.841, 8.879, 21.972], [10.429, 1.975, 19.778], [6.512, 5.437, 18.314], [3.066, 3.628, 23.719], [9.618, 1.872, 23.363], [0.581, 5.374, 21.963], [1.441, 6.907, 20.117], [8.321, 7.127, 23.736], [6.951, 3.627, 22.262], [0.263, 3.623, 23.781], [3.186, 10.154, 11.996], [3.114, 1.874, 21.762], [1.917, 2.309, 13.262], [3.067, 7.128, 23.714], [9.193, 0.406, 19.729], [9.981, 9.062, 20.006], [4.148, 4.316, 12.942], [9.615, 5.373, 23.362], [1.304, 0.026, 16.418], [8.32, 3.626, 23.736], [8.37, 8.884, 21.78], [2.68, 3.631, 18.213], [0.267, 0.124, 23.783], [8.451, 8.921, 18.742], [6.956, 0.128, 22.266], [0.697, 8.927, 18.377], [5.84, 1.877, 21.972], [6.951, 7.128, 22.263], [1.226, 0.117, 20.171], [6.168, 9.095, 17.911], [10.586, 8.805, 16.345], [7.323, 3.66, 16.487], [5.789, 2.501, 16.159], [9.538, 1.712, 14.545], [8.772, 9.425, 13.778], [0.476, 8.367, 14.431], [1.348, 1.895, 18.211], [6.742, 0.729, 15.958], [8.776, 6.288, 14.019], [10.304, 5.63, 16.217], [9.18, -0.193, 16.615], [9.176, 2.149, 17.937], [3.018, 3.131, 11.902], [3.678, 5.425, 18.112], [10.362, 1.496, 16.447], [4.515, 1.839, 11.691], [3.961, 0.434, 19.304], [3.958, 2.754, 16.862], [10.444, 5.947, 12.698], [9.097, 7.413, 16.722], [7.639, 0.634, 13.842], [0.299, 3.166, 13.874], [6.383, 5.263, 13.821]]}, "run_times": ["melt and quench of 2 cells with the learned potential PET-MAD, 64 runs (168 atoms): 2,030 to 7,468 s each on 4 vCPUs (AMD EPYC, Intel Xeon).", "r²SCAN relaxation, 128 runs (168 atoms): 374 to 7,427 s each on 16 vCPUs (AMD EPYC, Intel Xeon).", "HSE06 single point, 3 runs (168 atoms): 549 to 1,929 s each on 16 vCPUs (AMD EPYC, Intel Xeon)."]}